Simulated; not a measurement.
{"formula": "NbSe2", "space_group": "P6_3/mmc", "property": "Bader charges", "method": {"name": "r²SCAN+rVV10, with Bader's analysis of the density", "program": "our DFT code", "known_error": "In our tests on over 100 crystals, our DFT code's and VASP's mean charges of an element differed by 0.01 e in the median, and by about 0.3 e at most, in perchlorates, where our DFT code's match a calculation with all the electrons."}, "notes": ["Sites are numbered by element in the order of the structure's list, and are given only where an element's atoms differ by 0.05 e or more.", "A Bader charge is not an oxidation state: in a salt it's usually smaller, and in an alloy it also counts how the atoms share the space.", "Our own script averages the atoms' charges, and gives any maximum of the density on a bond between two like atoms of a non-metal or metalloid to those atoms.", "Electrons between the atoms, as in an electride, count as an atom's unless the density has a maximum there.", "The remaining notes are on the crystal's structure and ground state.", "r²SCAN+rVV10 can give a metal moments that are too large, or that the real one lacks, and can choose the wrong order."], "caution": "The crystal's structure or ground state is in some doubt; see the notes after the results.", "structure": {"cell": {"a": 3.481, "c": 25.187}, "sites": [["Nb", "2a", 0, 0, 0], ["Nb", "2b", 0, 0, 0.25], ["Se", "4f", "1/3", "2/3", 0.0655], ["Se", "4f", "1/3", "2/3", 0.6842]], "relaxed_in": "r²SCAN+rVV10", "starting_structure": "a calculated one from the Materials Project"}, "values": {"mean_charges_e": {"Nb": 1.56, "Se": -0.78}, "charges_of_unlike_sites_e": {"Nb1": 1.59, "Nb2": 1.52}, "mean_basin_volumes_Å3": {"Nb": 13.7, "Se": 26.2}}, "ground_state": {"method": "r²SCAN+rVV10", "program": "our DFT code", "energy_above_hull_meV_per_atom": 21, "magnetic_order": "antiferromagnetic"}, "notes_on_the_results": {"notes": ["The remaining notes are on the crystal's structure and ground state.", "The crystal lies 21 meV per atom above another structure of this formula, a measured one (COD 1539310) in space group P6_3/mmc too but with its atoms arranged differently.", "In its magnetic order, a distortion shifts atoms by up to 0.01 Å, which is averaged out in the structure that is given."]}, "run_times": {"this_property": ["Our DFT code, r²SCAN+rVV10 single point with Bader charges (48 atoms, 96 k-points, spin-polarised): 14 min on 16 vCPUs (AMD EPYC)."]}}